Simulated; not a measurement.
{"formula": "Sc4CSe", "space_group": "C2/c", "property": "Bader charges", "method": {"name": "r²SCAN, with Bader's analysis of the density", "program": "our DFT code", "known_error": "In our tests on over 100 crystals, our DFT code's and VASP's mean charges of an element differed by 0.01 e in the median, and by about 0.3 e at most, in perchlorates, where our DFT code's match a calculation with all the electrons."}, "notes": ["Sites are numbered by element in the order of the structure's list, and are given only where an element's atoms differ by 0.05 e or more.", "A Bader charge is not an oxidation state: in a salt it's usually smaller, and in an alloy it also counts how the atoms share the space.", "Our own script averages the atoms' charges, and gives any maximum of the density on a bond between two like atoms of a non-metal or metalloid to those atoms.", "Electrons between the atoms, as in an electride, count as an atom's unless the density has a maximum there."], "caution": "The crystal's structure or ground state is in some doubt; see the notes after the results.", "values": {"mean_charges_e": {"Sc": 1.08, "C": -2.66, "Se": -1.68}, "charges_of_unlike_sites_e": {"Sc1": 0.85, "Sc2": 1.32}, "mean_basin_volumes_Å3": {"Sc": 17.3, "C": 21.8, "Se": 30.0}}, "structure": {"cell": {"a": 7.245, "b": 13.508, "c": 5.985, "beta": 124.41}, "sites": [["Sc", "8f", 0.1936, 0.1904, 0.2273], ["Sc", "8f", 0.212, 0.0576, 0.7089], ["C", "4e", 0, 0.0619, 0.25], ["Se", "4e", 0, 0.5788, 0.25]], "relaxed_in": "r²SCAN", "starting_structure": "a calculated one from the Alexandria database"}, "ground_state": {"method": "r²SCAN", "program": "our DFT code", "energy_above_hull_meV_per_atom": 64, "magnetic_order": "ferromagnetic", "kind_of_order_is_decided_in_this_method": false}, "notes_on_the_results": {"notes": ["The remaining notes are on the crystal's structure and ground state.", "The magnetic order is undecided, since a rougher run with opposed spins, which are slight within the atomic spheres, ended near or below parallel spins and wasn't followed up. DFT often gives a metal weak moments that the real one lacks, so this one's may not be real."]}, "run_times": {"this_property": ["Our DFT code, r²SCAN single point with Bader charges (12 atoms, 384 k-points, spin-polarised): 82 s on 16 vCPUs (AMD EPYC)."]}}